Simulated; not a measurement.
{"formula": "Sc4MgRu3", "space_group": "P4/mmm", "property": "Bader charges", "method": {"name": "r²SCAN, with Bader's analysis of the density", "program": "our DFT code", "known_error": "In our tests on over 100 crystals, our DFT code's and VASP's mean charges of an element differed by 0.01 e in the median, and by about 0.3 e at most, in perchlorates, where our DFT code's match a calculation with all the electrons."}, "notes": ["Sites are numbered by element in the order of the structure's list, and are given only where an element's atoms differ by 0.05 e or more.", "A Bader charge is not an oxidation state: in a salt it's usually smaller, and in an alloy it also counts how the atoms share the space.", "Our own script averages the atoms' charges, and gives any maximum of the density on a bond between two like atoms of a non-metal or metalloid to those atoms.", "Electrons between the atoms, as in an electride, count as an atom's unless the density has a maximum there."], "caution": "The crystal's structure or ground state is in some doubt; see the notes after the results.", "structure": {"cell": {"a": 4.581, "c": 6.672}, "sites": [["Sc", "4i", 0, 0.5, 0.2701], ["Mg", "1a", 0, 0, 0], ["Ru", "1b", 0, 0, 0.5], ["Ru", "1c", 0.5, 0.5, 0], ["Ru", "1d", 0.5, 0.5, 0.5]], "relaxed_in": "r²SCAN", "starting_structure": "a calculated one from the Alexandria database"}, "values": {"mean_charges_e": {"Sc": 1.41, "Mg": 1.25, "Ru": -2.3}, "charges_of_unlike_sites_e": {"Ru1": -2.43, "Ru2": -2.84, "Ru3": -1.63}, "mean_basin_volumes_Å3": {"Sc": 11.2, "Mg": 7.8, "Ru": 29.2}}, "ground_state": {"method": "r²SCAN", "program": "our DFT code", "energy_above_hull_meV_per_atom": 37, "magnetic_order": "none"}, "notes_on_the_results": {"notes": ["The remaining notes are on the crystal's structure and ground state.", "The crystal lies 37 meV per atom above another structure of this formula, one built by analogy with a form of Sc₄MgCd₃, in space group P4/mmm too but with its atoms arranged differently."]}, "run_times": {"this_property": ["Our DFT code, r²SCAN single point with Bader charges (8 atoms, 640 k-points): 23 s on 4 vCPUs (Intel Xeon)."]}}